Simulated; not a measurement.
{"formula": "RbHfF5", "space_group": "Cmce", "property": "point defect", "of": {"defect": "Nb on Hf's site"}, "method": {"name": "r²SCAN supercell at one k-point, searched from several starting structures in PBEsol, relaxed in VASP, given its energies by single points in our DFT code, corrected for its size, and set against HSE06's band edges", "program": "VASP 6.6.1 for the supercells' structures, with our DFT code for their energies, our DFT code for the band edges and the permittivity, and pydefect 0.10.1 for the correction", "known_error": "Twenty donors' levels were 0.15 eV from measured ones on average, but the seven deeper than 0.1 eV were 0.4 off and the worst 1.4; formation energies were 0.5 eV off for Schottky and Frenkel pairs, nearly all in halides, and a like calculation of neutral oxygen vacancies was 0.8 eV off. All those tests but the oxygen vacancies' had VASP's energies for the supercells, and not our DFT code's. The cells weren't relaxed again in our DFT code, which would usually change the energies only slightly. A capture's relaxation and emission peak are more sensitive to that."}, "notes": ["Charges from +1 to −1 were calculated, in a supercell of 84 atoms whose images lie 11.1 Å apart. There, at one mean-value k-point, away from Γ, VASP relaxed 13 defect structures with PBEsol, and then, with r²SCAN, the best at each charge that the defect held. A relaxation stops, often at its first step in the second functional, once it is predicted to gain under 4 meV more in the first or 8 meV in the second, and that gain is counted. One that runs out of steps may have up to 50 meV left. The size correction (after Kumagai and Oba) uses a static permittivity of 6.3 to 9.2 by axis.", "Where Nb has a partly filled d or f shell, its levels are less sure, since r²SCAN misplaces such a shell.", "Each charge's spin was chosen at a k-point that splits degenerate levels, and in PBEsol unless another came close there, so a higher one may be the true one. Only the nearest neighbours are listed, so longer bonds may be left out. HSE06 often makes so wide a gap too narrow, by a few tenths of an eV or, in the widest, by over 2 eV, so levels may lie further from one edge or both than is given, and one just inside the true gap may be missed. The edges' error also passes into the formation energies of charged states, and of those with a shallow or localised carrier.", "The remaining notes are on the crystal's structure and ground state.", "The gap of a halide in r²SCAN is typically 25 to 35% too narrow, by our tests."], "values": {"host_band_gap_eV": 9.11, "stable_charges": [1, 0, -1], "transition_levels": [{"charges": "+1/0", "above_valence_band_eV": 5.53, "below_conduction_band_eV": 3.58}, {"charges": "0/-1", "above_valence_band_eV": 7.33, "below_conduction_band_eV": 1.78}], "formation_energy_with_fermi_level_at_valence_band_top_eV": {"+1": -5.12, "0": 0.41, "-1": 7.74}, "formation_energy_with_fermi_level_in_mid_gap_eV": -0.57, "growth_for_these_energies": {"favours_the_defect": "most", "chemical_potentials_from_elements_at_0_K_eV": {"Nb": -0.28, "Hf": -4.09}, "in_equilibrium_with": ["solid Nb₂F₅ from the Materials Project", "solid Rb₂NbF₇ (structure by analogy)", "solid RbNbF₆ (structure by analogy)"]}, "unpaired_electrons": {"+1": 0, "0": 1, "-1": 2}, "capture_of_a_carrier": {"charge_before": 0, "captures": "hole", "zero_phonon_line_eV": 5.53, "relaxation_energy_eV": null, "mean_phonon_energy_meV": null, "huang_rhys_factor": null, "classical_barrier_to_nonradiative_capture_eV": null, "emission_peak_if_radiative_eV": null, "emission_width_at_300_K_eV": null}}, "structure": {"cell": {"a": 13.326, "b": 7.921, "c": 7.917}, "sites": [["Rb", "8d", 0.2033, 0, 0], ["Hf", "8f", 0, 0.1621, 0.3385], ["F", "8d", 0.4121, 0, 0], ["F", "8f", 0, 0.063, 0.7907], ["F", "8f", 0, 0.2096, 0.0643], ["F", "16g", 0.1443, 0.2142, 0.2895]], "relaxed_in": "r²SCAN", "starting_structure": "a measured one from the Crystallography Open Database"}, "ground_state": {"method": "r²SCAN", "program": "our DFT code", "energy_above_hull_meV_per_atom": 0, "magnetic_order": "none"}, "notes_on_the_results": {"notes": ["Aligned by the mean electrostatic potential, HSE06's valence-band top lies 1.06 eV below r²SCAN's, and its conduction-band bottom 0.60 eV above r²SCAN's, whose gap is 7.46 eV with the supercell's settings. These values leave out spin–orbit coupling, which narrows the ground state's gap by 0.03 eV. Unless it is said below, a deep level stays put while those edges move, so its depth changes by that edge's shift.", "The formation energies and levels are from single points in our DFT code with r²SCAN, at the same k-point, on the structures that VASP relaxed: the perfect cell's and the defect's at charges of +1, 0 and −1. The elements' energies are our DFT code's too, as the chemical potentials are. The structures, the spins, the orbitals that decide which states count and the relaxation that follows a capture are VASP's. So are r²SCAN's own gap and band edges above, and the energy by which the perfect crystal traps a carrier, which therefore compares only roughly with the energies here.", "At a charge of +1, it has 8 F at 1.95 to 2.15 Å, where Hf had 8 F at 2.00 to 2.21 Å. At a charge of 0, with one unpaired electron and 91% of the atoms' spin on one Nb, it has 8 F at 2.02 to 2.19 Å, where Hf had 8 F at 2.00 to 2.21 Å. At a charge of −1, with two unpaired electrons and 94% of the atoms' spin on one Nb, it has 7 F at 2.09 to 2.36 Å, where Hf had 8 F at 2.00 to 2.21 Å (of which 1 F is now 2.60 Å away).", "At a charge of 0 the defect can capture a hole from the valence-band top, which frees 5.53 eV. The energy that the atoms then give to phonons is too sensitive to the small forces that were left on the initial structure, so it isn't given, and nor is what follows from it. Any error in HSE06's gap passes into these energies. Transitions within Nb's own d or f shells weren't calculated. The hole is taken from its band's edge, though by this method it first traps itself in this crystal, by 2.23 eV, which would lower the zero-phonon line by as much.", "F₂ is taken as no richer than at 1000 K and 1 bar, and all else is at 0 K. With the Fermi level less than 5.12 eV above the valence-band top, or less than 1.37 eV below the conduction-band bottom, its energy is below zero, so it would form until it had pushed the Fermi level back.", "The remaining notes are on the crystal's structure and ground state.", "The crystal's relaxation began in space group P2_1/c with 28 atoms in the primitive cell, and ended within 0.03 Å of the higher symmetry of space group Cmce."]}, "run_times": {"this_property": ["Our DFT code, r²SCAN single point (28 atoms, 3×3×3 k-mesh): 22 s on 4 vCPUs (Intel Xeon).", "Our DFT code, r²SCAN single point (28 atoms, 90 k-points): 8 s on 16 vCPUs (AMD EPYC).", "Our DFT code, HSE06 single point with band energies (28 atoms, 20 k-points, bands at 3 k-points): 3.7 min on 16 vCPUs (AMD EPYC).", "Our DFT code, r²SCAN single point with band energies (28 atoms, 48 k-points, bands at 4 k-points): 14 s on 16 vCPUs (Intel Xeon).", "Our DFT code, r²SCAN DFPT Γ-point phonons, permittivity and Born charges with their ground state (28 atoms, 3×3×3 k-mesh, further k-points of its own for the field's response): 77 s on 16 vCPUs (AMD EPYC).", "pydefect, finite-size charge corrections, 14 runs: 2 to 5 s each on 4 vCPUs, summing to 43 s.", "Our DFT code, r²SCAN single point, 4 runs (84 atoms, 1 k-point): from 30 s to 79 s (spin-polarised, charged cell) on 4 vCPUs (Intel Xeon), summing to 3.8 min.", "Its runs, timed or not, include those on the perfect crystal, and any on an element, but not those behind its hull of competing phases."]}}